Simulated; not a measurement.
{"formula": "BaMg2(PO4)2", "space_group": "P-3", "property": "band gap", "method": {"name": "HSE06, without phonons or spin–orbit coupling, but for the values that name the coupling", "program": "dft"}, "notes": ["Coordinates of k are in the reciprocal axes of the conventional cell."], "structure": {"cell": {"a": 5.338, "c": 8.069}, "sites": [["Ba", "1a", 0, 0, 0], ["Mg", "2d", "1/3", "2/3", 0.3099], ["P", "2d", "1/3", "2/3", 0.7309], ["O", "2d", "1/3", "2/3", 0.5435], ["O", "6g", 0.0337, 0.438, 0.7984]], "relaxed_in": "r²SCAN", "starting_structure": "a calculated one, made by putting other elements into a structure from the Materials Project or the Crystallography Open Database and relaxing it with the learned potential PET-OMat"}, "values": {"band_gap_eV": 6.63, "gap_type": "direct", "valence_top_at": "Γ", "conduction_bottom_at": "Γ", "least_direct_gap_eV": 6.63, "band_gap_with_spin_orbit_eV": 6.63}, "ground_state": {"method": "r²SCAN", "program": "dft", "energy_above_hull_meV_per_atom": 26, "band_gap_eV": 5.49, "magnetic_order": "none"}, "notes_on_the_results": {"notes": ["The valence bands are as high at a point near k = (0.67, −0.33, 0.06), to within 0.01 eV.", "Spin–orbit coupling doesn't change the gap in r²SCAN on this structure, and so is taken not to change HSE06's.", "The remaining notes are on the crystal's structure and ground state.", "The crystal lies 26 meV per atom above another structure of this formula, one from OQMD in space group R-3."], "on_the_method": {"known_error": "In our tests on 19 crystals other than halides to which it gave over 6 eV, HSE06 missed the measured gap, mostly an edge of absorption, by 0.65 eV on average, and was usually too narrow."}}, "run_times": {"this_property": ["HSE06 single point with band energies (13 atoms, 24 k-points, bands at 2 k-points): 11 s on 16 vCPUs (AMD EPYC).", "r²SCAN+SOC single point with band energies (13 atoms, 48 k-points, with a search for the band edges over many further k-points): 10 s on 16 vCPUs (AMD EPYC).", "Together these used 5.6 vCPU-minutes.", "Of these, the runs added for a study of the band edges with spin–orbit coupling (methods run: r²SCAN+SOC) used 2.7 vCPU-minutes.", "A calculation may also rest on runs that weren't added for it."]}}